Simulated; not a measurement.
{"formula": "Gd2CBr", "space_group": "P6_3/mmc", "property": "Bader charges", "method": {"name": "r²SCAN, with Bader's analysis of the density", "program": "our DFT code", "known_error": "In our tests on over 100 crystals, our DFT code's and VASP's mean charges of an element differed by 0.01 e in the median, and by about 0.3 e at most, in perchlorates, where our DFT code's match a calculation with all the electrons."}, "notes": ["A Bader charge is not an oxidation state: in a salt it's usually smaller, and in an alloy it also counts how the atoms share the space.", "Our own script averages the atoms' charges, and gives any maximum of the density on a bond between two like atoms of a non-metal or metalloid to those atoms.", "Electrons between the atoms, as in an electride, count as an atom's unless the density has a maximum there.", "The remaining notes are on the crystal's structure and ground state.", "r²SCAN can choose the wrong magnetic order in a metal."], "structure": {"cell": {"a": 3.733, "c": 14.295}, "sites": [["Gd", "4f", "1/3", "2/3", 0.5899], ["C", "2a", 0, 0, 0], ["Br", "2c", "1/3", "2/3", 0.25]], "relaxed_in": "r²SCAN", "starting_structure": "a calculated one from the Materials Project"}, "values": {"mean_charges_e": {"Gd": 1.53, "C": -2.2, "Br": -0.85}, "mean_basin_volumes_Å3": {"Gd": 18.3, "C": 19.4, "Br": 30.3}}, "ground_state": {"method": "r²SCAN", "program": "our DFT code", "energy_above_hull_meV_per_atom": 0, "magnetic_order": "ferromagnetic"}, "run_times": {"this_property": ["Our DFT code, r²SCAN single point with Bader charges (8 atoms, 676 k-points, spin-polarised): 72 s on 4 vCPUs (AMD EPYC)."]}}